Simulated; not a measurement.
{"formula": "Al2CO", "space_group": "R-3m", "property": "refractive index and optical absorption", "method": {"name": "r²SCAN by independent particles, moved to HSE06's gap, without excitons, local fields, phonons or spin–orbit coupling", "program": "dft", "known_error": "In our tests on 54 crystals with direct gaps over 1.2 eV, it missed the refractive index measured below the gap by 3% on average, while Abbe numbers were about a quarter too high, and absorption near the edge was often only half the measured."}, "notes": ["The onsets share the error of HSE06's gap. In our tests on 150 semiconductors to which it gave 1 to 4 eV, HSE06 missed the measured gap by 0.3 eV on average, and was up to about 1 eV too narrow in ionic ones.", "The remaining notes are on the crystal's structure and ground state.", "The gap in r²SCAN is typically 20 to 30% too narrow, by our tests."], "caution": "Some of these results are doubtful; see the notes after them.", "values": {"refractive_index_at_long_wavelengths": 2.3, "electronic_permittivity": 5.28, "refractive_index_at_589_nm": 2.37, "refractive_index_at_589_nm_by_polarisation": {"across c": 2.37, "along c": 2.39}, "birefringence_at_long_wavelengths": 0.014, "birefringence_at_589_nm": 0.023, "abbe_number": null, "onset_of_direct_absorption_at_1_per_μm_eV": 3.99, "onset_above_band_gap_eV": 2.22, "onset_of_direct_absorption_at_10_per_μm_eV": 4.59, "direct_absorption_at_589_nm_per_μm": 0.29, "efficiency_of_an_ideal_solar_cell_0.5_μm_thick_by_direct_absorption_percent": 6.3}, "measured": ["Measured on Al2OC (hexagonal, P63mc): refractive index 2.11 (at 589 nm, in the basal plane).", "Measured on Al2OC (hexagonal, P63mc): refractive index 2.16 (at 589 nm, along c)."], "structure": {"cell": {"a": 3.063, "c": 29.256}, "sites": [["Al", "3a", 0, 0, 0], ["Al", "3b", 0, 0, 0.5], ["Al", "6c", 0, 0, 0.2374], ["C", "6c", 0, 0, 0.1225], ["O", "6c", 0, 0, 0.3019]], "relaxed_in": "r²SCAN", "starting_structure": "a calculated one from the Alexandria database"}, "ground_state": {"method": "r²SCAN", "program": "dft", "energy_above_hull_meV_per_atom": 85, "magnetic_order": "none"}, "notes_on_the_results": {"notes": ["Every transition is moved up by 0.55 eV, which makes the least direct gap 1.76 eV, as in HSE06. That is also its band gap.", "The transition across r²SCAN's least direct gap, at Γ, is weak: its Kane energy 2|p|²/m is 0.23 eV, as a mean over polarisations (0.35 across c and 0.00 along c). That is summed over the 2 transitions within about 0.03 eV of the lowest. The first transition at that point whose mean Kane energy is 1 eV or more lies 2.21 eV higher.", "Direct absorption that is under 1 per μm, but can still matter in a thick piece, begins at the least direct gap of 1.76 eV.", "Some polarisation reaches 1 per μm at 3.96 eV, and at 4.45 eV all of them do, a spread of 0.49 eV. By axis, it is first reached at 4.45 eV across c and 3.96 eV along c.", "Up to 9 eV, the mean ε₂, smoothed, has peaks of 6.3 at 5.5 eV, 5.9 at 6.6 eV and 8.8 at 7.4 eV.", "Light of 589 nm lies above the direct gap, so the index there is the real part of a complex one, which we haven't tested and which can change fast with the wavelength. The mean index rises by 0.0438 from 656 to 486 nm, for an Abbe number of 31.4, which doesn't count, since the crystal absorbs at or near those wavelengths.", "Sunlight (AM1.5G) offers 20.7 mA/cm² above the band gap of 1.76 eV, of which a film 500 nm thick on a mirror, with no reflection at its front, absorbs 4.8. With only the radiative loss of a perfect absorber with that gap, a film's efficiency would be 6.3%."]}, "run_times": {"this_property": ["HSE06 single point with band energies (8 atoms, 196 k-points, bands at 1 k-point): 10 s on 16 vCPUs (AMD EPYC).", "r²SCAN single point with independent-particle optics, 2 runs (8 atoms, 256 k-points): 5 s (1 k-point for the optics, 11 empty bands) and 58 s (21 empty bands) on 4 vCPUs (AMD EPYC).", "Together these used 6.9 vCPU-minutes."]}}